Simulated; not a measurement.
{"formula": "SrAgTaS4", "space_group": "P2_1/m", "property": "Bader charges", "method": {"name": "r²SCAN+rVV10, with Bader's analysis of the density", "program": "our DFT code", "known_error": "In our tests on over 100 crystals, our DFT code's and VASP's mean charges of an element differed by 0.01 e in the median, and by about 0.3 e at most, in perchlorates, where our DFT code's match a calculation with all the electrons."}, "notes": ["Sites are numbered by element in the order of the structure's list, and are given only where an element's atoms differ by 0.05 e or more.", "A Bader charge is not an oxidation state: in a salt it's usually smaller, and in an alloy it also counts how the atoms share the space.", "Our own script averages the atoms' charges, and gives any maximum of the density on a bond between two like atoms of a non-metal or metalloid to those atoms.", "The values leave out spin–orbit coupling.", "The remaining notes are on the crystal's structure and ground state.", "r²SCAN+rVV10 puts Cu's and Ag's filled d levels too high, so such a compound's gap is typically 0.6 to 1.1 eV too narrow, and can close."], "caution": "The crystal's structure or ground state is in some doubt; see the notes after the results.", "values": {"mean_charges_e": {"Ag": 0.46, "Sr": 1.57, "Ta": 2.05, "S": -1.02}, "charges_of_unlike_sites_e": {"S1": -1.07, "S2": -0.97, "S3": -1.02}, "mean_basin_volumes_Å3": {"Ag": 20.0, "Sr": 19.1, "Ta": 13.7, "S": 29.1}}, "structure": {"cell": {"a": 6.23, "b": 7.042, "c": 7.95, "beta": 104.18}, "sites": [["Ag", "2e", 0.2306, 0.25, 0.3979], ["Sr", "2e", 0.2721, 0.25, 0.9317], ["Ta", "2e", 0.7242, 0.25, 0.3173], ["S", "2e", 0.8953, 0.25, 0.0951], ["S", "2e", 0.9538, 0.25, 0.5877], ["S", "4f", 0.4836, 0.0012, 0.2637]], "relaxed_in": "r²SCAN+rVV10", "starting_structure": "a calculated one from the Alexandria database"}, "ground_state": {"method": "r²SCAN+rVV10", "program": "our DFT code", "energy_above_hull_meV_per_atom": 74, "magnetic_order": "none"}, "notes_on_the_results": {"notes": ["The remaining notes are on the crystal's structure and ground state.", "The crystal's relaxation moved far from the starting structure."]}, "run_times": {"this_property": ["Our DFT code, r²SCAN+rVV10 single point with Bader charges (14 atoms, 120 k-points): 12 s on 16 vCPUs (AMD EPYC)."]}}